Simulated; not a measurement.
{"formula": "Al2BiSb", "space_group": "I-42d", "property": "electronic permittivity and Born charges", "method": {"name": "HSE06 perturbation theory, with the ions held, on the structure from r²SCAN+rVV10", "program": "dft", "known_error": "In our tests of HSE06 on 19 crystals without moments, the electronic permittivity was typically 2% from the measured one, and at worst 35% too low."}, "notes": ["Those differ slightly, which adds to the error of any difference between the runs, and can by itself fail a check.", "The indices and the reflectance, at normal incidence, hold well below the gap and above the vibrations, and the polarisability is by Clausius and Mossotti's relation. A single permittivity is a mean over directions, and the single index and the reflectance follow from the mean electronic permittivity. The principal indices are listed lowest first, and the birefringence is their spread.", "Tensors have x along a and y in the plane of a and b, and a Born tensor is that of the atom at its site's listed position, with a row for each direction of the field.", "The structure's stability wasn't tested in HSE06.", "The remaining notes are on the crystal's structure and ground state.", "The ground state's two gaps alone don't show whether spin–orbit coupling has inverted the bands.", "Without spin–orbit coupling, the gap in r²SCAN+rVV10 of a compound of Pb, Bi or Po can be far wider than the real one, as it is in PbTe and Bi₂Te₃.", "With spin–orbit coupling a gap in r²SCAN+rVV10 is usually too narrow, unless the bands are inverted, so it needn't be nearer the real one than the gap without."], "caution": "Some of these results are doubtful; see the notes after them.", "structure": {"cell": {"a": 6.247, "c": 12.489}, "sites": [["Al", "8d", 0.2591, 0.25, 0.125], ["Bi", "4a", 0, 0, 0], ["Sb", "4b", 0, 0, 0.5]], "relaxed_in": "r²SCAN+rVV10", "starting_structure": "a calculated one from the Alexandria database"}, "values": {"electronic_permittivity": 11.7, "refractive_index": 3.42, "principal_refractive_indices": [3.415, 3.415, 3.415], "birefringence": 0.001, "reflectance_below_the_gap": 0.299, "electronic_polarisability_Å3_per_formula_unit": 22.7, "electronic_permittivity_tensor": [[11.7, 0, 0], [0, 11.7, 0], [0, 0, 11.7]], "born_charges_e": [{"site": "Al", "mean": 1.84, "tensor": [[1.85, 0, 0], [0, 1.85, 0.09], [0, 0.17, 1.84]]}, {"site": "Bi", "mean": -1.56, "tensor": [[-1.57, -0.05, 0], [0.05, -1.57, 0], [0, 0, -1.54]]}, {"site": "Sb", "mean": -2.13, "tensor": [[-2.12, 0.04, 0], [-0.04, -2.12, 0], [0, 0, -2.14]]}]}, "ground_state": {"method": "r²SCAN+rVV10", "program": "dft", "energy_above_hull_meV_per_atom": 14, "magnetic_order": "none"}, "notes_on_the_results": {"notes": ["The field's k-mesh was a little too coarse. So HSE06's response is corrected by two thirds of the change that r²SCAN shows from that mesh to a converged one, since HSE06's electronic permittivity changed by about that share in our tests. Uncorrected, the mean electronic permittivity is 11.37.", "Where the gap without exact exchange is narrow or closed, as it is here, HSE06's electronic permittivity can be far off.", "Spin–orbit coupling may invert the bands, and these values, which leave it out, could then be far off."]}, "run_times": {"this_property": ["HSE06 single point (8 atoms, 32 k-points): 16 s on 16 vCPUs (AMD EPYC).", "HSE06 DFPT permittivity and Born charges with their ground state (8 atoms, 32 k-points): 9.3 min on 16 vCPUs (AMD EPYC).", "HSE06 DFPT permittivity and Born charges with their ground state (8 atoms, 147 k-points): 60 min on 32 vCPUs (AMD EPYC).", "r²SCAN DFPT permittivity and Born charges with their ground state (8 atoms, 32 k-points): 81 s on 4 vCPUs (AMD EPYC).", "r²SCAN DFPT permittivity and Born charges with their ground state (8 atoms, 147 k-points): 95 s on 16 vCPUs (AMD EPYC).", "r²SCAN DFPT permittivity and Born charges with their ground state (8 atoms, 5×5×5 k-mesh, 9×9×9 k-mesh for the density and further k-points of its own for the field's response): 66 s on 16 vCPUs (AMD EPYC).", "Together these used 35 vCPU-hours."]}}